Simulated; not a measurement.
{"formula": "LaAgSe2", "space_group": "P-42_1m", "property": "band gap under pressure", "method": {"name": "r²SCAN+rVV10, from cells of slightly less and more volume with the shape and atoms relaxed, at 0 K", "program": "dft", "known_error": "In our tests of r²SCAN on nine mostly stiff crystals without moments, the gap's dE/d ln V was on average 1.0 eV from the measured one and its dE/dP 7 meV per GPa, though a soft crystal's error per GPa can be many times that."}, "notes": ["The remaining notes are on the crystal's structure and ground state.", "r²SCAN+rVV10 puts Cu's and Ag's filled d levels too high, so such a compound's gap is typically 0.6 to 1.1 eV too narrow, and can close."], "caution": "Some of these results are doubtful; see the notes after them.", "structure": {"cell": {"a": 6.957, "c": 4.546}, "sites": [["Ag", "2a", 0, 0, 0], ["La", "2c", 0, 0.5, 0.2459], ["Se", "4e", 0.2, 0.7, 0.7503]], "relaxed_in": "r²SCAN+rVV10", "starting_structure": "a calculated one, made by putting other elements into a structure from the Materials Project or the Crystallography Open Database and relaxing it with the learned potential PET-OMat"}, "values": {"gap_slope_with_pressure_meV_per_GPa": 4.3, "gap_slope_with_log_volume_eV": -0.24, "least_direct_gap_slope_with_log_volume_eV": -0.24, "hydrostatic_bulk_modulus_GPa": 55.0}, "ground_state": {"method": "r²SCAN+rVV10", "program": "dft", "energy_above_hull_meV_per_atom": 54, "band_gap_eV": 1.43, "magnetic_order": "none"}, "notes_on_the_results": {"notes": ["With 2% less and more volume (steps of 0.02 in ln V), and the shape and atoms relaxed, the pressure changes by +1.13 and −1.07 GPa, which is a bulk modulus of 55.0 GPa. Each 1% of volume changes a by 0.30% and c by 0.39%.", "The r²SCAN+rVV10 gap changes by +2 meV when squeezed and by −7 meV when stretched, so dE/d ln V is −0.24 eV and dE/dP is 4.3 meV per GPa. The two sides differ, so that slope is rough.", "The gap stays direct, so the least direct gap has nearly the same slope.", "A slope of under 1 eV in the volume is within the method's error, so even its sign is unsure.", "The remaining notes are on the crystal's structure and ground state.", "Another structure of this formula, one built by analogy with a form of LaCuSe₂, in space group P2_1/c, lies 53 meV per atom below the crystal."]}, "run_times": {"this_property": ["r²SCAN+rVV10 relaxation in a fixed cell, 5 runs (8 atoms, 180 k-points): from 7 s to 13 s (both of those: 3 steps) on 16 vCPUs, summing to 48 s.", "r²SCAN+rVV10 single point with band energies, 3 runs (8 atoms, 48 k-points, bands at 36 k-points): 15 to 17 s each on 4 vCPUs (Intel Xeon), summing to 49 s.", "Together these used 16 vCPU-minutes."]}}